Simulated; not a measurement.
{"what": "the Al 2p and O 1s XPS lines at a defect", "defect": "a vacancy of O", "place": "4.4 Å into the amorphous Al₂O₃ from interface 2, β-Ga₂O₃(-201) over amorphous Al₂O₃", "stack": "amorphous Al₂O₃ on β-Ga₂O₃(-201)", "series": ["XPS lines: the O vacancy in a stack of amorphous Al₂O₃ on β-Ga₂O₃(-201), by its depth at interface 2, β-Ga₂O₃(-201) over amorphous Al₂O₃"], "model": "The clean cell has 270 atoms and is 10.6 × 10.6 Å in the plane. It repeats 14 Å of β-Ga₂O₃ and 11 Å of amorphous Al₂O₃, with no vacuum. The periodic stack has 14 Å of β-Ga₂O₃(-201), at its own lattice, and 11 Å of amorphous Al₂O₃, with two abrupt interfaces and no hydrogen. The glass was melted and quenched between the crystal's faces, with springs to keep the crystal whole, on the learned potential NEP89, and then annealed on the learned potential PET-MAD, while a restraint kept the layers from polarising along the normal. This one was chosen from 8 that r²SCAN relaxed, by their energies, gaps, built-in fields and odd coordinations. r²SCAN aged it by keeping whichever of 350 local disturbances lowered it, and relaxed its atoms and its period. It keeps a mean in-plane tension of 4 GPa, the interfaces' own included. It is one model of many possible local structures. The Al₂O₃ has partly ordered, following the crystal, with its O in five planes, so it is no true glass, though its band edges are taken as the glass's.", "method": "XPS binding energies by ΔSCF in VASP 6.6.1, with plane waves to 420 eV and PAW potentials, in the screened hybrid HSE06, the meta-GGA r²SCAN and the GGA PBEsol, each self-consistent. A binding energy is the total energy with one core electron taken from one atom, less the ground state's, with the atoms held. The valence electrons relax about the hole. The hole is spherical and has no spin, and the other core electrons are frozen, so there are no multiplets, spin–orbit splittings, satellites or widths. The structures were relaxed beforehand in our DFT code's HSE06. The runs have the one k-point (¼, ¼, ¼). The electron leaves the cell, and the hole's periodic images are removed by this study's own solution of Komsa and Pasquarello's model, with the layers' calculated optical permittivities. That leaves a lone hole at its nearest interface, with the thick layer on each side going on for ever, and with any layer of under 8.5 Å between them as it is. No layer has free carriers. The defect has the lowest form that a search found near its site, from starts that were built by rule or proposed by learned potentials. It's named as it was built, and its bonds show what it became. Only a few of the added and near atoms have a hole. Most near ones were picked for a bond to an added atom or for the largest change of their potential in our DFT code, so they aren't typical. Each charge has the spin that a search for lower electronic states found in our DFT code, and keeps it with the hole. Of the charges that stayed at the defect, those given are up to three that HSE06 has lowest as the Fermi level crosses the upper half of the gap of β-Ga₂O₃, with the one at its top, and the neutral one of a bare O vacancy. None under −4 was tried, and those over +4 only for some impurities and added protons. The defect's own images are removed by that model too, with static permittivities, and its cell is lined up with the clean stack at the far atoms. The PAW files are Al_GW, Ga_d and O. VASP's warning from BRMIX comes once, as a charged cell's run starts from neutral atoms' densities, and is harmless there. Where mixing didn't settle, a run went on by direct minimisation, and any error from FEXCP is that first try's.", "known_errors": "Against measurements, this study's HSE06 values (r²SCAN's at metals) were off on average by 0.32 eV (28.4%) in 55 shifts of atoms at interfaces or defects (with the right sign in 50 of the 51 of 0.3 eV or more), 0.33 eV (12.1%) in 16 shifts between layers (with the right sign in 16 of the 16 of 0.3 eV or more) and 0.42 eV (42% of a typical shift of 1 eV) in 38 lines counted from another element's or from a metal's Fermi level. Our marks are 25% with nine right signs in ten for each of the first two groups, and 0.5 eV for the third. By those, the first misses. Without GeO₂'s values, whose miss led us to change Ge's PAW file, the first group was 0.29 eV (26.6%) off, and the first misses. 49 more measured values have no calculated one. A measured peak's assignment to a bonding is itself often inferred, and some were measured on another shell, as Ga's and Ge's 3d. Of the shifts in the first two groups, O's 12 were 0.50 eV (32.1%) off. As a test of the frozen core, HSE06's shifts between gas molecules were set against all-electron ΔSCF in PySCF: Al 2p was, on average over 2 shifts, 0.15 eV (12%) off; O 1s was, on average over 15 shifts, 0.02 eV (1%) off. In r²SCAN, a cell of twice the area moved six shifts in three clean stacks by up to 0.04 eV (4% of a shift of 1 eV), and a 4 × 4 mesh of k-points by up to 0.01. A shift between two layers includes this model's interface dipole. Its error can only be judged from the band offsets, which have the functional's own error too. In our DFT code's HSE06 its barrier for holes from β-Ga₂O₃ into amorphous Al₂O₃, as a mean over its interfaces, is 0.77 eV (14% of the latter layer's calculated gap) under the median of 3 laboratories' measurements, which span 0.8 eV. Over this study's defects the size checks average 0.02, 0.03 and 0.07 eV at charges 0, ±1 and ±2 (about 9, 3 and 6% of the initial-state changes), though far-reaching forms have none. At ±3 and ±4, where few have one, the correction for the defect's images averages 0.4 eV (25%). No higher charge has one, so those are the least sure. ", "notes": ["An unpaired electron splits the lines of the atoms that it lies on, and the values are of the mean."], "conventions": "A shift is positive where the binding energy is higher, and counts from a layer's mean line in the clean stack: Al 2p from that of the amorphous Al₂O₃ and O 1s from that of the β-Ga₂O₃. A mean line is that of the layer's regular inner atoms, with their mean initial state and the mean screening of up to three of them. A shift's initial-state part is that of the core's Kohn–Sham level in the ground state, and its final-state part is the rest, which comes from how the hole is screened. Each binding energy is calculated as a difference from the same line in a gas, and put on an absolute scale by the measured Al 2p at 79.33 eV in Al(C₅H₇O₂)₃ (as given in Schaaf, Lawrence Berkeley Laboratory preprint LBL-4176, 1975, on an old scale that is probably about 0.2 eV low) and O 1s at 539.9 eV in H₂O (as given in Huang, J. Chem. Theory Comput., 20, 7990, 2024). A shift uses no measured value. The valence edge of β-Ga₂O₃ is its bulk's, at the layer's middle in the clean stack, in each functional's own bands, and a crystal's includes spin–orbit coupling. Its distance from this cell's last filled level is our DFT code's, with r²SCAN's for PBEsol. A measurement from the Fermi level is higher by that level's height over the edge. An IAO charge is an atom's charge in our DFT code's intrinsic atomic orbitals, in HSE06, without the hole. Atoms keep their numbers in the clean stack. A depth counts from the plane that divides two layers, which an interface's own atoms can lie on either side of. Interface 1 is β-Ga₂O₃(-201) under amorphous Al₂O₃. Interface 2 is β-Ga₂O₃(-201) over amorphous Al₂O₃. Added atoms follow the last. A change is an atom's binding energy with the defect, less its own in the clean stack. Places in Å count from the defect's centre, with z across the layers. In the model of the images the defect is three Gaussian charges of either sign, at that centre and 4 Å above and below it, which add up to its own and are fitted to the far atoms' levels. A size check is what a cell of twice the area, relaxed again, would add to a line's initial-state part, going by the potential at that atom in our DFT code's HSE06. The values don't include it.", "mean_lines_of_the_clean_stack": [{"line": "O 1s", "layer": "β-Ga₂O₃", "inner_atoms": 60, "of_which_a_hole_counts_in_the_mean": 3, "shift_eV": "the zero", "O 1s binding energy from the valence edge of β-Ga₂O₃, eV": {"HSE06": 527.69, "r²SCAN": 528.56, "PBEsol": 528.88}, "standard_deviation_of_their_initial_state_shifts_in_PBEsol_eV": 0.21, "slope_of_the_layer's_initial_state_shifts_along_z_in_PBEsol_eV_per_nm": -0.03, "part of the line that is screening by the other layers, in the continuum model, eV": 0.02}, {"line": "Al 2p", "layer": "amorphous Al₂O₃", "inner_atoms": 19, "of_which_a_hole_counts_in_the_mean": 3, "shift_eV": "the zero", "Al 2p binding energy from the valence edge of β-Ga₂O₃, eV": {"HSE06": 71.38, "r²SCAN": 72.24, "PBEsol": 72.47}, "standard_deviation_of_their_initial_state_shifts_in_PBEsol_eV": 0.25, "slope_of_the_layer's_initial_state_shifts_along_z_in_PBEsol_eV_per_nm": -0.06, "part of the line that is screening by the other layers, in the continuum model, eV": -0.04}, {"line": "O 1s", "layer": "amorphous Al₂O₃", "inner_atoms": 42, "of_which_a_hole_counts_in_the_mean": 3, "shift_eV": {"HSE06": 0.06, "r²SCAN": 0.11, "PBEsol": 0.1}, "O 1s binding energy from the valence edge of β-Ga₂O₃, eV": {"HSE06": 527.76, "r²SCAN": 528.67, "PBEsol": 528.99}, "standard_deviation_of_their_initial_state_shifts_in_PBEsol_eV": 0.45, "slope_of_the_layer's_initial_state_shifts_along_z_in_PBEsol_eV_per_nm": -0.06, "part of the line that is screening by the other layers, in the continuum model, eV": -0.04}], "the_same_atoms_in_the_clean_stack": [{"atom": "Al168", "place": "4.0 Å into the amorphous Al₂O₃ from interface 2", "bonds_angstrom": {"O259": 1.801, "O245": 1.823, "O218": 1.835, "O247": 1.88, "O215": 1.897}, "iao_charge": 1.32, "Al 2p shift, eV": {"HSE06": -0.27, "r²SCAN": -0.27, "PBEsol": -0.28}, "parts_of_PBEsol's_shift_eV": {"initial_state": -0.23, "final_state": -0.05}}, {"atom": "O218", "place": "2.6 Å into the amorphous Al₂O₃ from interface 2", "bonds_angstrom": {"Al198": 1.726, "Al151": 1.835, "Al168": 1.835}, "bond_angles_degrees": [93, 118, 146], "iao_charge": -0.9, "O 1s shift, eV": {"HSE06": 0.32, "r²SCAN": 0.37, "PBEsol": 0.32}, "parts_of_PBEsol's_shift_eV": {"initial_state": -0.71, "final_state": 1.03}}], "with_the_defect": [{"charge": "+2", "net_spin_moment_mu_B": 0, "Fermi levels at which our DFT code's HSE06 has it lowest of the charges that stayed at the defect, in eV over the valence edge of β-Ga₂O₃ where that layer comes nearest, in a gap of 4.19 eV": [0.0, 4.05], "place": "4.4 Å into the amorphous Al₂O₃ from interface 2", "new_bonds_angstrom": {"Al175–O211": 2.05}, "atoms_with_a_hole": [{"atom": "Al168", "which": "2.1 Å from the defect's centre", "place": "4.0 Å into the amorphous Al₂O₃ from interface 2", "bonds_angstrom": {"O247": 1.732, "O245": 1.74, "O218": 1.765, "O215": 1.809}, "iao_charge": 1.37, "Al 2p shift, eV": {"HSE06": 1.56, "r²SCAN": 1.49, "PBEsol": 1.42}, "parts_of_PBEsol's_shift_eV": {"initial_state": 1.45, "final_state": -0.03}, "change_eV": {"HSE06": 1.83, "r²SCAN": 1.76, "PBEsol": 1.7}, "parts_of_PBEsol's_change_eV": {"initial_state": 1.69, "final_state": 0.01}, "size_check_eV": -0.04}, {"atom": "O218", "which": "2.2 Å from the defect's centre", "place": "2.8 Å into the amorphous Al₂O₃ from interface 2", "bonds_angstrom": {"Al168": 1.765, "Al151": 1.793, "Al198": 1.84}, "bond_angles_degrees": [110, 116, 133], "iao_charge": -0.88, "O 1s shift, eV": {"HSE06": 2.77, "r²SCAN": 2.76, "PBEsol": 2.59}, "parts_of_PBEsol's_shift_eV": {"initial_state": 1.56, "final_state": 1.03}, "change_eV": {"HSE06": 2.45, "r²SCAN": 2.39, "PBEsol": 2.27}, "parts_of_PBEsol's_change_eV": {"initial_state": 2.27, "final_state": 0.0}, "size_check_eV": -0.01}], "near_atoms_angstrom": {"Al168": [-0.85, 1.88, 0.45], "Al151": [-0.23, -0.61, 2.05], "Al164": [-0.74, -1.9, -0.79], "O218": [-1.43, 0.64, 1.57], "O257": [-0.35, -2.02, 0.96], "O230": [0.74, -1.61, -1.65], "O222": [-2.17, -0.73, -0.91], "O215": [-1.51, 1.83, -1.23], "O208": [1.37, 0.0, 2.45], "O245": [0.61, 2.57, 1.08], "Al155": [-1.93, 0.41, -2.26], "Al162": [1.16, -0.28, -2.91], "O270": [2.66, 0.56, -2.0], "O262": [-0.7, -0.21, -3.33], "Al170": [2.22, 2.86, 0.4], "Al172": [3.1, 0.05, 1.92], "O260": [1.69, 3.14, -1.26]}, "PBEsol's initial-state changes of the near atoms' lines, with no hole, eV": {"Al168 2p": 1.69, "Al151 2p": 1.26, "Al164 2p": 1.12, "O218 1s": 2.27, "O257 1s": 1.67, "O230 1s": 1.08, "O222 1s": 1.51, "O215 1s": 1.63, "O208 1s": 1.02, "O245 1s": 1.44, "Al155 2p": 1.08, "Al162 2p": 0.77, "O270 1s": 0.71, "O262 1s": 0.74, "Al170 2p": 0.8, "Al172 2p": 0.6, "O260 1s": 0.67}}, {"charge": "+1", "net_spin_moment_mu_B": 1, "hirshfeld_spins_in_dft's_HSE06": {"Al151": 0.14, "Al168": 0.32}, "Fermi levels at which our DFT code's HSE06 has it lowest of the charges that stayed at the defect, in eV over the valence edge of β-Ga₂O₃ where that layer comes nearest, in a gap of 4.19 eV": [4.06, 4.19], "place": "4.4 Å into the amorphous Al₂O₃ from interface 2", "new_bonds_angstrom": {"Al175–O211": 2.16}, "atoms_with_a_hole": [{"atom": "Al168", "which": "1.9 Å from the defect's centre", "place": "4.1 Å into the amorphous Al₂O₃ from interface 2", "bonds_angstrom": {"O245": 1.798, "O218": 1.819, "O247": 1.829, "O215": 1.882}, "iao_charge": 1.09, "Al 2p shift, eV": {"HSE06": 0.1, "r²SCAN": 0.05, "PBEsol": 0.16}, "parts_of_PBEsol's_shift_eV": {"initial_state": 0.74, "final_state": -0.58}, "change_eV": {"HSE06": 0.37, "r²SCAN": 0.32, "PBEsol": 0.44}, "parts_of_PBEsol's_change_eV": {"initial_state": 0.98, "final_state": -0.54}, "size_check_eV": -0.03}, {"atom": "O218", "which": "2.3 Å from the defect's centre", "place": "2.8 Å into the amorphous Al₂O₃ from interface 2", "bonds_angstrom": {"Al198": 1.771, "Al151": 1.789, "Al168": 1.819}, "bond_angles_degrees": [102, 117, 140], "iao_charge": -0.9, "O 1s shift, eV": {"HSE06": 1.29, "r²SCAN": 1.31, "PBEsol": 1.27}, "parts_of_PBEsol's_shift_eV": {"initial_state": 0.5, "final_state": 0.77}, "change_eV": {"HSE06": 0.96, "r²SCAN": 0.95, "PBEsol": 0.94}, "parts_of_PBEsol's_change_eV": {"initial_state": 1.21, "final_state": -0.27}, "size_check_eV": -0.01}], "near_atoms_angstrom": {"Al168": [-0.74, 1.7, 0.36], "Al151": [-0.22, -0.57, 1.94], "Al164": [-0.72, -1.84, -0.78], "O218": [-1.49, 0.66, 1.66], "O257": [-0.36, -2.09, 0.96], "O222": [-2.23, -0.76, -0.93], "O230": [0.76, -1.71, -1.71], "O215": [-1.61, 1.84, -1.3], "O208": [1.38, -0.01, 2.51], "O245": [0.63, 2.58, 1.13], "Al155": [-1.96, 0.4, -2.26], "Al162": [1.15, -0.3, -2.88], "O270": [2.66, 0.55, -2.0], "O262": [-0.71, -0.22, -3.33], "Al170": [2.21, 2.83, 0.42], "Al172": [3.09, 0.05, 1.92], "O247": [-1.69, 3.2, 0.81]}, "PBEsol's initial-state changes of the near atoms' lines, with no hole, eV": {"Al168 2p": 0.98, "Al151 2p": 0.81, "Al164 2p": 0.76, "O218 1s": 1.21, "O257 1s": 1.1, "O222 1s": 0.96, "O230 1s": 0.67, "O215 1s": 0.71, "O208 1s": 0.62, "O245 1s": 0.62, "Al155 2p": 0.55, "Al162 2p": 0.45, "O270 1s": 0.37, "O262 1s": 0.38, "Al170 2p": 0.36, "Al172 2p": 0.35, "O247 1s": 0.6}}, {"charge": "0", "net_spin_moment_mu_B": 0, "Fermi levels at which our DFT code's HSE06 has it lowest of the charges that stayed at the defect, in eV over the valence edge of β-Ga₂O₃ where that layer comes nearest, in a gap of 4.19 eV": "none", "place": "4.4 Å into the amorphous Al₂O₃ from interface 2", "atoms_with_a_hole": [{"atom": "Al168", "which": "1.7 Å from the defect's centre", "place": "4.1 Å into the amorphous Al₂O₃ from interface 2", "bonds_angstrom": {"O245": 1.846, "O218": 1.856, "O247": 1.93, "O215": 1.934}, "iao_charge": 0.95, "Al 2p shift, eV": {"HSE06": -0.98, "r²SCAN": -1.01, "PBEsol": -0.85}, "parts_of_PBEsol's_shift_eV": {"initial_state": 0.01, "final_state": -0.86}, "change_eV": {"HSE06": -0.71, "r²SCAN": -0.74, "PBEsol": -0.57}, "parts_of_PBEsol's_change_eV": {"initial_state": 0.25, "final_state": -0.82}, "size_check_eV": -0.01}, {"atom": "O218", "which": "2.4 Å from the defect's centre", "place": "2.7 Å into the amorphous Al₂O₃ from interface 2", "bonds_angstrom": {"Al198": 1.734, "Al151": 1.809, "Al168": 1.856}, "bond_angles_degrees": [92, 119, 146], "iao_charge": -0.91, "O 1s shift, eV": {"HSE06": 0.03, "r²SCAN": 0.1, "PBEsol": 0.12}, "parts_of_PBEsol's_shift_eV": {"initial_state": -0.46, "final_state": 0.58}, "change_eV": {"HSE06": -0.29, "r²SCAN": -0.26, "PBEsol": -0.2}, "parts_of_PBEsol's_change_eV": {"initial_state": 0.25, "final_state": -0.45}, "size_check_eV": -0.01}], "near_atoms_angstrom": {"Al168": [-0.71, 1.53, 0.32], "Al151": [-0.2, -0.58, 1.83], "Al164": [-0.64, -1.68, -0.72], "O218": [-1.51, 0.67, 1.76], "O257": [-0.37, -2.2, 0.99], "O230": [0.81, -1.77, -1.77], "O222": [-2.33, -0.78, -0.98], "O215": [-1.65, 1.85, -1.34], "O245": [0.62, 2.53, 1.12], "O208": [1.39, -0.02, 2.54], "Al155": [-1.97, 0.39, -2.26], "Al162": [1.15, -0.3, -2.87], "O270": [2.66, 0.55, -2.0], "O262": [-0.71, -0.22, -3.34], "Al170": [2.19, 2.78, 0.42], "O247": [-1.69, 3.12, 0.81], "Al172": [3.08, 0.02, 1.93]}, "PBEsol's initial-state changes of the near atoms' lines, with no hole, eV": {"Al168 2p": 0.25, "Al151 2p": 0.18, "Al164 2p": 0.26, "O218 1s": 0.25, "O257 1s": 0.36, "O230 1s": 0.18, "O222 1s": 0.2, "O215 1s": -0.02, "O245 1s": 0.0, "O208 1s": 0.13, "Al155 2p": 0.01, "Al162 2p": 0.04, "O270 1s": 0.02, "O262 1s": -0.01, "Al170 2p": -0.02, "O247 1s": -0.02, "Al172 2p": 0.04}}], "agreement_of_the_functionals_on_the_changes": {"margin": 0.1, "all methods": {"on_each_atom's_sign": {"agree": 6, "disagree": 0}, "on_each_pair's_order": {"agree": 15, "disagree": 0}}, "r²SCAN against HSE06": {"on_each_atom's_sign": {"agree": 6, "disagree": 0}, "on_each_pair's_order": {"agree": 15, "disagree": 0}, "mean_difference": -0.0317, "mean_absolute_difference_as_percent_of_the_mean_size": 3.8, "mean_absolute_difference_in_changes_between_atoms_as_percent_of_their_mean_size": 2.9}, "PBEsol against HSE06": {"on_each_atom's_sign": {"agree": 6, "disagree": 0}, "on_each_pair's_order": {"agree": 15, "disagree": 0}, "mean_difference": -0.005, "mean_absolute_difference_as_percent_of_the_mean_size": 9.5, "mean_absolute_difference_in_changes_between_atoms_as_percent_of_their_mean_size": 10.3}}, "median minutes for one hole on 32 CPUs, with each functional starting from the last one's orbitals": {"PBEsol": 4.3, "r²SCAN": 5.9, "HSE06": 34.8}, "run_times": ["single points of the ground state in VASP, in PBEsol, then r²SCAN, then HSE06, 4 runs (269 to 270 atoms): 2,321 to 9,682 s each on 32 vCPUs (AMD EPYC, Intel Xeon).", "single points with a core hole in VASP, in PBEsol, then r²SCAN, then HSE06, 17 runs (269 to 270 atoms): 2,088 to 8,272 s each on 32 vCPUs (AMD EPYC, Intel Xeon).", "single points with a core hole in VASP, in PBEsol, then r²SCAN (269 atoms): 1,277 s on 32 vCPUs (Intel Xeon)."]}